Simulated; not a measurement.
{"material": "amorphous SiO₂/largely crystalline HfO₂ with an oxide layer of 75% Al and 25% Ho", "family": "dipole layers between amorphous silica and largely crystalline hafnia", "design": {"dopant": "Al", "codopant": "Ho", "share": 25}, "added_cations_1e14_per_cm2": {"Al": 5.44, "Ho": 1.81}, "method": "Learned potentials made this structure. NEP89 quenched the two films, and PET-MAD relaxed them, and then, with every mass set to 25 u, melted the middle of the stack at 5000 K, held it at 3200 K for 4.5 ps, cooled it to 1400 K in 9 ps and then to 100 K, and relaxed it. r²SCAN in our DFT code at 500 eV (PAW, Γ point, dipole correction) then relaxed it for up to 12 steps, towards 0.12 eV/Å. Atoms tagged 0 stayed where the potentials put them, and those tagged 2 moved as one body. The undoped stacks' and crystalline oxides' values were calculated beforehand in our DFT code, with the same PAW files. A threshold shift is the vacuum step of a blank, which is the same stack with a layer of HfO₂, less this stack's. The learned potential is poor for open 4f shells, so it melted Y in place of Ho, and only the DFT relaxation tells the two apart. There Ho is trivalent, with its 4f electrons held in the core, so their levels are left out of the gap.", "check_against_measurements": "This method missed its check: for six elements, differences between mean shifts were 0.32 V off, where 0.25 was allowed and predicting no change gives 0.44. That supports a large change's direction, and not its size. The other quantities are unchecked. Measured with Al alone, in other stacks: +40 mV for each 10¹⁴/cm² (Suarez-Segovia et al., IEEE Electron Device Letters), and +0.12 V for 0.56 nm of its oxide (Zheng et al., IEEE Transactions on Electron Devices, 2022). No measured shift was compared for Ho.", "limits": "There is no silicon channel, gate metal or fixed charge, and the layer was put at the interface by hand. The potentials have no explicit long-range electrostatics. PET-MAD's energies favour large dipoles more than r²SCAN's do, so it probably exaggerates differences between layers. The slab's free faces can set its gap. The melt's height is fixed by an assumed volume for each oxide, which the added thickness mostly repeats.", "note": "This is one small glass. Its step scatters from glass to glass by 0.6 to 1.2 V, depending on the layer, so only the mean of many is a prediction. A state's shares are as our DFT code divides it among the atoms, and another division would give other shares.", "caution": "Some of these results are doubtful; see the notes after them.", "zero_of_the_shifts": "The blank only adds HfO₂ to HfO₂, which should shift nothing, yet its vacuum step lies 0.26 ± 0.05 V from that of the stack with no layer, for an unknown cause. So the zero of these shifts is unsure by about that much, and those from the blank were mostly more negative than the measured ones.", "threshold_shift_of_all_cells_V": {"mean": 0.084, "standard_error": 0.072, "cells": 127, "mean_from_the_stack_with_no_layer": 0.348}, "r2SCAN": {"vacuum_step_hafnia_less_silica_eV": -2.393, "slab_gap_eV": 3.814, "highest_filled_state_shares": {"Si": 0.03, "O": 0.94, "Hf": 0.0, "Al": 0.01, "Ho": 0.02}, "lowest_empty_state_shares": {"Si": 0.0, "O": 0.4, "Hf": 0.6, "Al": 0.0, "Ho": 0.0}, "threshold_shift_V": 0.699, "largest_force_left_eV_per_angstrom": 0.105, "dopants": {"Al": {"effective_coordination_number": 4.48, "oxygen_bond_angstrom": 1.807, "share_of_its_oxygens_on_Si": 0.48, "share_of_its_oxygens_on_Hf": 0.62}, "Ho": {"effective_coordination_number": 4.58, "oxygen_bond_angstrom": 2.24, "share_of_its_oxygens_on_Si": 0.6, "share_of_its_oxygens_on_Hf": 0.5}}, "Si_O_Si_bridges": 39, "oxygens_on_one_Si": 18, "O_O_bonds": 0}, "structure_from_the_learned_potentials": {"cell_angstrom": [10.5, 10.5, 29.0], "elements": "Si O O O O O Si O O O O O Si Si O Si O O O Si O O O Si O Si Si Si O O Si Si O Si Si Si O O O Si Si O Si O O Si O O O O O Si O Si O O O O Si O Si O Si O O O O O O O O O O O O O O O Hf Hf O O O O O Hf Hf Hf Hf O O O O O O O Hf O Hf Hf O Hf O Hf Hf O O O O O Hf O O O O O O Hf O O O Hf O O Hf Hf O Hf O O Hf O Hf Hf O Hf O O O O O O Hf Hf O Al Al Al O Ho O Al O Ho Al Al O O O O O O O O", "tags": "11011111001111111000010010000111011000100000100000101010101000101110011111122212122121211121221121222221222111211212211212111112221221221112221111111111111111111111", "positions_angstrom": [[7.276, 2.125, 15.113], [9.361, 7.051, 14.342], [5.498, 1.942, 7.956], [7.832, 4.153, 11.685], [6.785, 2.375, 13.592], [3.616, 7.96, 10.159], [2.564, 6.868, 9.593], [8.303, 9.448, 13.187], [8.62, 5.064, 6.857], [3.021, 6.167, 8.163], [4.458, 6.964, 15.016], [9.066, 1.955, 12.446], [4.936, 8.842, 10.568], [7.542, 2.629, 12.151], [3.032, 5.343, 13.383], [8.959, 4.088, 16.503], [6.638, 6.527, 11.988], [2.45, 4.68, 5.954], [6.457, 4.384, 8.185], [3.416, 8.642, 6.418], [3.221, 0.674, 7.596], [7.987, 5.792, 9.541], [1.993, 8.897, 7.214], [6.089, 3.212, 7.134], [0.422, 8.275, 12.578], [8.752, 9.887, 7.479], [2.376, 6.126, 6.648], [6.188, 8.374, 7.968], [5.011, 3.895, 6.131], [3.977, 2.142, 10.071], [1.892, 5.138, 12.183], [5.037, 1.296, 10.976], [9.232, 0.253, 6.179], [7.772, 5.752, 11.171], [10.042, 6.952, 12.841], [0.744, 7.982, 7.74], [3.233, 3.182, 7.949], [9.786, 8.64, 7.651], [1.128, 7.572, 9.273], [7.53, 5.58, 7.972], [8.826, 3.444, 6.758], [0.48, 1.343, 7.797], [0.002, 1.269, 6.237], [3.533, 9.895, 5.387], [2.32, 5.765, 10.783], [3.462, 3.5, 6.35], [7.404, 2.807, 6.286], [4.726, 8.61, 7.351], [8.807, 0.345, 8.798], [3.287, 2.171, 5.443], [4.28, 9.142, 16.657], [3.953, 1.818, 8.498], [0.89, 1.456, 13.44], [2.821, 0.724, 5.99], [1.508, 3.564, 12.205], [9.991, 2.781, 5.83], [6.581, 1.889, 11.056], [9.069, 2.975, 8.3], [4.964, 7.738, 16.424], [6.768, 6.92, 7.55], [9.789, 1.638, 8.857], [0.836, 6.633, 6.81], [3.039, 6.179, 14.813], [7.237, 9.408, 7.305], [4.913, 10.408, 10.107], [0.02, 1.872, 10.267], [0.595, 5.698, 12.972], [3.229, 7.18, 5.736], [1.272, 0.677, 5.476], [9.141, 6.53, 11.618], [7.764, 3.615, 15.564], [6.134, 8.317, 9.593], [0.997, 5.455, 19.724], [8.957, 5.249, 19.82], [6.126, 1.804, 19.724], [10.054, 5.365, 23.564], [1.997, 5.371, 23.603], [7.565, 3.623, 21.795], [2.477, 2.099, 17.976], [0.849, 0.115, 23.184], [6.6, 7.932, 16.301], [10.092, 3.614, 21.606], [1.998, 8.864, 23.603], [6.976, 7.184, 18.787], [4.799, 5.377, 23.545], [10.214, 0.036, 19.513], [3.43, 8.87, 22.068], [10.377, 3.646, 19.457], [2.522, 5.357, 18.171], [0.923, 1.659, 19.242], [4.8, 1.876, 23.546], [0.965, 8.973, 19.479], [10.091, 7.117, 21.607], [4.84, 7.122, 21.586], [1.277, 3.797, 17.938], [3.717, 0.966, 14.9], [8.682, 5.372, 22.091], [4.386, 6.718, 17.627], [8.682, 1.873, 22.09], [0.85, 7.117, 23.185], [7.568, 7.124, 21.795], [6.09, 0.125, 23.178], [4.799, 8.874, 23.542], [9.533, 0.235, 13.812], [0.851, 3.616, 23.185], [2.311, 0.117, 21.785], [4.839, 3.62, 21.59], [6.461, 10.236, 18.408], [1.158, 6.733, 17.579], [3.664, 5.494, 19.889], [6.092, 3.624, 23.178], [8.901, 1.897, 19.951], [4.147, 8.833, 19.876], [7.239, 5.374, 23.608], [8.938, 0.127, 17.949], [2.314, 3.62, 21.788], [10.055, 8.873, 23.562], [7.772, 8.798, 17.908], [10.287, 4.538, 15.634], [2.001, 1.866, 23.603], [6.163, 5.292, 19.976], [6.092, 7.124, 23.175], [9.268, 3.046, 17.705], [0.562, 9.844, 14.894], [5.088, 7.005, 19.559], [10.244, 6.644, 16.125], [3.569, 1.883, 19.935], [3.431, 1.869, 22.071], [7.242, 1.876, 23.613], [7.564, 0.126, 21.796], [5.162, 3.59, 19.506], [7.239, 8.876, 23.609], [3.43, 5.372, 22.07], [4.774, 0.217, 19.426], [2.311, 7.12, 21.783], [8.682, 8.875, 22.089], [8.88, 8.796, 19.888], [9.527, 7.907, 17.479], [2.695, 5.035, 15.905], [4.838, 0.123, 21.589], [10.059, 1.866, 23.559], [10.09, 0.113, 21.604], [0.002, 7.281, 19.389], [7.575, 1.712, 18.328], [8.619, 1.213, 15.187], [2.003, 0.541, 14.711], [1.437, 8.634, 13.916], [7.525, 5.376, 18.77], [4.42, 1.187, 12.411], [6.685, 8.127, 13.571], [8.637, 5.548, 17.16], [0.322, 2.274, 11.897], [5.672, 9.884, 14.574], [1.517, 3.472, 14.763], [4.39, 10.318, 13.447], [4.879, 0.252, 16.046], [2.737, 9.67, 13.603], [5.098, 8.934, 12.185], [4.031, 0.857, 17.641], [3.814, 3.671, 17.996], [6.862, 3.722, 18.263], [1.743, 7.205, 14.916], [1.642, 1.78, 16.082], [6.326, 1.506, 16.289]]}, "structure_after_r2SCAN": {"cell_angstrom": [10.5, 10.5, 29.0], "elements": "Si O O O O O Si O O O O O Si Si O Si O O O Si O O O Si O Si Si Si O O Si Si O Si Si Si O O O Si Si O Si O O Si O O O O O Si O Si O O O O Si O Si O Si O O O O O O O O O O O O O O O Hf Hf O O O O O Hf Hf Hf Hf O O O O O O O Hf O Hf Hf O Hf O Hf Hf O O O O O Hf O O O O O O Hf O O O Hf O O Hf Hf O Hf O O Hf O Hf Hf O Hf O O O O O O Hf Hf O Al Al Al O Ho O Al O Ho Al Al O O O O O O O O", "tags": "11011111001111111000010010000111011000100000100000101010101000101110011111122212122121211121221121222221222111211212211212111112221221221112221111111111111111111111", "positions_angstrom": [[7.223, 1.875, 14.952], [9.311, 7.012, 14.303], [5.498, 1.942, 7.956], [7.789, 4.066, 11.666], [6.682, 2.208, 13.469], [3.556, 7.897, 10.145], [2.525, 6.806, 9.569], [8.06, 9.288, 13.103], [8.62, 5.064, 6.857], [3.021, 6.167, 8.163], [4.317, 6.825, 14.843], [8.954, 1.783, 12.337], [4.873, 8.776, 10.498], [7.461, 2.52, 12.061], [2.781, 5.23, 13.276], [8.925, 3.844, 16.315], [6.196, 6.221, 11.85], [2.45, 4.68, 5.954], [6.457, 4.384, 8.185], [3.416, 8.642, 6.418], [3.221, 0.674, 7.596], [7.965, 5.751, 9.561], [1.993, 8.897, 7.214], [6.089, 3.212, 7.134], [0.05, 8.556, 12.584], [8.752, 9.887, 7.479], [2.376, 6.126, 6.648], [6.188, 8.374, 7.968], [5.011, 3.895, 6.131], [3.935, 2.102, 10.075], [1.678, 5.15, 12.037], [4.986, 1.206, 10.928], [9.232, 0.253, 6.179], [7.503, 5.647, 11.136], [9.769, 7.131, 12.731], [0.744, 7.982, 7.74], [3.233, 3.182, 7.949], [9.786, 8.64, 7.651], [1.093, 7.537, 9.278], [7.53, 5.58, 7.972], [8.826, 3.444, 6.758], [0.48, 1.343, 7.797], [0.002, 1.269, 6.237], [3.533, 9.895, 5.387], [2.316, 5.598, 10.651], [3.462, 3.5, 6.35], [7.404, 2.807, 6.286], [4.726, 8.61, 7.351], [8.807, 0.345, 8.798], [3.287, 2.171, 5.443], [4.241, 8.914, 16.621], [3.953, 1.818, 8.498], [0.842, 1.342, 13.324], [2.821, 0.724, 5.99], [1.128, 3.639, 12.26], [9.991, 2.781, 5.83], [6.52, 1.809, 10.944], [9.069, 2.975, 8.3], [4.892, 7.519, 16.264], [6.768, 6.92, 7.55], [9.789, 1.638, 8.857], [0.836, 6.633, 6.81], [2.893, 6.058, 14.685], [7.237, 9.408, 7.305], [4.828, 10.338, 10.038], [0.029, 1.851, 10.249], [0.459, 6.059, 12.495], [3.229, 7.18, 5.736], [1.272, 0.677, 5.476], [8.591, 6.73, 11.778], [7.715, 3.367, 15.407], [6.123, 8.28, 9.589], [0.917, 5.219, 19.55], [8.871, 4.998, 19.636], [6.037, 1.552, 19.516], [9.969, 5.112, 23.359], [1.912, 5.118, 23.398], [7.48, 3.369, 21.59], [2.402, 1.886, 17.816], [0.764, -0.138, 22.979], [6.522, 7.664, 16.102], [10.006, 3.361, 21.402], [1.913, 8.611, 23.398], [6.906, 6.943, 18.591], [4.714, 5.124, 23.34], [10.129, -0.195, 19.31], [3.344, 8.616, 21.864], [10.306, 3.41, 19.266], [2.451, 5.137, 18.001], [0.836, 1.434, 19.07], [4.715, 1.623, 23.342], [0.884, 8.747, 19.306], [10.006, 6.863, 21.402], [4.755, 6.868, 21.382], [1.208, 3.582, 17.757], [3.628, 0.726, 14.788], [8.597, 5.119, 21.886], [4.329, 6.46, 17.437], [8.597, 1.619, 21.886], [0.764, 6.864, 22.981], [7.482, 6.871, 21.591], [6.005, -0.128, 22.974], [4.714, 8.621, 23.338], [9.451, -0.036, 13.573], [0.766, 3.363, 22.981], [2.226, -0.136, 21.58], [4.754, 3.367, 21.385], [6.391, 9.979, 18.239], [1.111, 6.538, 17.43], [3.596, 5.259, 19.704], [6.007, 3.37, 22.973], [8.813, 1.634, 19.754], [4.055, 8.576, 19.695], [7.154, 5.121, 23.403], [8.859, -0.122, 17.742], [2.229, 3.367, 21.583], [9.969, 8.62, 23.358], [7.695, 8.557, 17.698], [10.228, 4.324, 15.41], [1.916, 1.613, 23.398], [6.09, 5.051, 19.782], [6.007, 6.871, 22.97], [9.228, 2.796, 17.511], [0.49, 9.749, 14.855], [5.02, 6.764, 19.363], [10.203, 6.424, 15.991], [3.487, 1.634, 19.745], [3.346, 1.616, 21.866], [7.157, 1.623, 23.408], [7.478, -0.127, 21.592], [5.098, 3.344, 19.305], [7.154, 8.622, 23.404], [3.345, 5.118, 21.866], [4.689, -0.047, 19.214], [2.226, 6.866, 21.579], [8.596, 8.622, 21.884], [8.794, 8.565, 19.694], [9.452, 7.661, 17.331], [2.597, 4.9, 15.769], [4.753, -0.131, 21.385], [9.974, 1.613, 23.354], [10.005, -0.14, 21.399], [-0.071, 7.059, 19.217], [7.496, 1.466, 18.128], [8.553, 0.954, 14.98], [1.902, 0.405, 14.582], [1.288, 8.542, 13.835], [7.452, 5.137, 18.576], [4.401, 1.04, 12.369], [6.514, 7.889, 13.417], [8.601, 5.293, 16.996], [0.18, 2.2, 11.888], [5.536, 9.613, 14.48], [1.498, 3.31, 14.62], [4.288, 10.128, 13.342], [4.801, 0.009, 15.917], [2.616, 9.492, 13.426], [5.03, 8.83, 12.106], [3.963, 0.66, 17.462], [3.74, 3.449, 17.807], [6.798, 3.479, 18.083], [1.59, 7.068, 14.77], [1.59, 1.642, 15.927], [6.276, 1.259, 16.137]]}, "notes_on_the_results": {"known_limit": "Where our DFT code holds a lanthanide's 4f shell in the core, it uses pslibrary's PAW files with an added f projector. That projector was set by agreement with VASP, so a repeat in VASP isn't wholly independent. "}, "run_times": ["melt and quench of 2 cells with the learned potential PET-MAD, 64 runs (164 atoms): 3,241 to 6,886 s each on 4 vCPUs (AMD EPYC, Intel Xeon).", "r²SCAN relaxation in our DFT code, 128 runs (164 atoms): 120 to 968 s each on 16 vCPUs (AMD EPYC, Intel Xeon).", "HSE06 single point in our DFT code, 4 runs (164 atoms): 566 to 756 s each on 16 vCPUs (AMD EPYC, Intel Xeon)."]}